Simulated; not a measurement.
{"formula": "KNiAsO4", "space_group": "R-3", "property": "Bader charges", "method": {"name": "r²SCAN+U (U = 2.4 eV on Ni), with Bader's analysis of the density", "program": "our DFT code", "known_error": "In our tests on over 100 crystals, our DFT code's and VASP's mean charges of an element differed by 0.01 e in the median, and by about 0.3 e at most, in perchlorates, where our DFT code's match a calculation with all the electrons."}, "notes": ["A Bader charge is not an oxidation state: in a salt it's usually smaller, and in an alloy it also counts how the atoms share the space.", "Our own script averages the atoms' charges, and gives any maximum of the density on a bond between two like atoms of a non-metal or metalloid to those atoms.", "The remaining notes are on the crystal's structure and ground state.", "In our tests on oxides of divalent Mn or Ni, the gap in r²SCAN with a U was mostly too narrow, by up to 1.8 eV.", "r²SCAN+U can choose the wrong magnetic order, or give one to a crystal that really has none."], "structure": {"cell": {"a": 4.993, "c": 28.644}, "sites": [["K", "6c", 0, 0, 0.2112], ["Ni", "6c", 0, 0, 0.3347], ["As", "6c", 0, 0, 0.0606], ["O", "6c", 0, 0, 0.1189], ["O", "18f", 0.0052, 0.3441, 0.6249]], "relaxed_in": "r²SCAN+U (U = 2.4 eV on Ni)", "starting_structure": "a calculated one from the Materials Project"}, "values": {"mean_charges_e": {"K": 0.87, "Ni": 1.39, "As": 2.78, "O": -1.26}, "mean_basin_volumes_Å3": {"K": 20.1, "Ni": 8.5, "As": 7.7, "O": 14.8}}, "ground_state": {"method": "r²SCAN+U", "program": "our DFT code", "energy_above_hull_meV_per_atom": 0, "magnetic_order": "antiferromagnetic"}, "notes_on_the_results": {"notes": ["The basins leave out 7% of the cell, where the density is under 0.001 electrons per bohr³."]}, "run_times": {"this_property": ["Our DFT code, r²SCAN+U single point with Bader charges (28 atoms, 128 k-points, spin-polarised): 82 s on 16 vCPUs (AMD EPYC)."]}}